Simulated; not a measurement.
{"formula": "Pb5Sn3Br16", "space_group": "Cm", "property": "electric field gradients and quadrupole couplings", "method": {"name": "r²SCAN+rVV10", "program": "dft", "known_error": "In our tests on 74 crystals, 83 quadrupole couplings of various elements lay typically 10% from the measured ones, and within 25% four times in five, though small ones can be far off."}, "notes": ["The gradients are for atoms at rest. Vzz is the tensor's principal value of largest size. A coupling is the size of eQVzz/h, for the isotope's tabulated quadrupole moment Q (Stone, IAEA, INDC(NDS)-0833, 2021). A site's number counts its element's sites in the structure's order.", "Spin–orbit coupling is left out, which can move the gradients at and beside Pb and Sn. In our tests it moved some heavy elements' by next to nothing, and Bi's in Bi₂Se₃ by over half.", "We haven't compared a gradient at Pb1, Pb2, Pb3 and Pb4 with measurement, so the known error doesn't cover it.", "The remaining notes are on the crystal's structure and ground state.", "Without spin–orbit coupling, the gap in r²SCAN+rVV10 of a halide of Tl or Pb is typically about 10% too narrow.", "With spin–orbit coupling a gap in r²SCAN+rVV10 is usually too narrow, so it needn't be nearer the real one than the gap without."], "caution": "Some of these results are doubtful; see the notes after them.", "values": {"sites": {"Pb1": {"Vzz_1e21_V_per_m2": -3.99, "asymmetry": 0.33}, "Pb2": {"Vzz_1e21_V_per_m2": 2.51, "asymmetry": 0.12}, "Pb3": {"Vzz_1e21_V_per_m2": 2.82, "asymmetry": 0.21}, "Pb4": {"Vzz_1e21_V_per_m2": -3.55, "asymmetry": 0.5}, "Sn1": {"Vzz_1e21_V_per_m2": -1.22, "asymmetry": 0.43}, "Sn2": {"Vzz_1e21_V_per_m2": -1.38, "asymmetry": 0.83}, "Br1": {"Vzz_1e21_V_per_m2": 1.24, "asymmetry": 0.99, "isotope": "79Br", "quadrupole_coupling_size_MHz": 9.29, "highest_NQR_line_MHz": 5.36}, "Br2": {"Vzz_1e21_V_per_m2": -1.3, "asymmetry": 0.74, "Vzz_axis": "at 69° to its shortest bond (to Sn)", "isotope": "79Br", "quadrupole_coupling_size_MHz": 9.72, "highest_NQR_line_MHz": 5.29}, "Br3": {"Vzz_1e21_V_per_m2": 0.61, "asymmetry": 0.14, "Vzz_axis": "at 64° to its shortest bond (to Pb)", "isotope": "79Br", "quadrupole_coupling_size_MHz": 4.52, "highest_NQR_line_MHz": 2.27}, "Br4": {"Vzz_1e21_V_per_m2": -0.46, "asymmetry": 0.2, "Vzz_axis": "at 70° to its shortest bond (to Pb)", "isotope": "79Br", "quadrupole_coupling_size_MHz": 3.41, "highest_NQR_line_MHz": 1.72}, "Br5": {"Vzz_1e21_V_per_m2": -17.6, "asymmetry": 0.6, "Vzz_axis": "at 81° to its shortest bond (to Sn)", "isotope": "79Br", "quadrupole_coupling_size_MHz": 131, "highest_NQR_line_MHz": 69.4}, "Br6": {"Vzz_1e21_V_per_m2": 2.0, "asymmetry": 0.91, "Vzz_axis": "along b", "isotope": "79Br", "quadrupole_coupling_size_MHz": 14.9, "highest_NQR_line_MHz": 8.41}, "Br7": {"Vzz_1e21_V_per_m2": 3.16, "asymmetry": 0.05, "Vzz_axis": "at 14° to its shortest bond (to Sn)", "isotope": "79Br", "quadrupole_coupling_size_MHz": 23.6, "highest_NQR_line_MHz": 11.8}, "Br8": {"Vzz_1e21_V_per_m2": -14.9, "asymmetry": 0.82, "Vzz_axis": "at 74° to its shortest bond (to Pb)", "isotope": "79Br", "quadrupole_coupling_size_MHz": 111, "highest_NQR_line_MHz": 61.6}, "Br9": {"Vzz_1e21_V_per_m2": 1.52, "asymmetry": 0.55, "Vzz_axis": "at 12° to its shortest bond (to Sn)", "isotope": "79Br", "quadrupole_coupling_size_MHz": 11.4, "highest_NQR_line_MHz": 5.96}, "Br10": {"Vzz_1e21_V_per_m2": 1.6, "asymmetry": 0.48, "Vzz_axis": "at 13° to its shortest bond (to Sn)", "isotope": "79Br", "quadrupole_coupling_size_MHz": 12.0, "highest_NQR_line_MHz": 6.22}, "Br11": {"Vzz_1e21_V_per_m2": -16.4, "asymmetry": 0.73, "Vzz_axis": "at 81° to its shortest bond (to Sn)", "isotope": "79Br", "quadrupole_coupling_size_MHz": 122, "highest_NQR_line_MHz": 66.4}, "Br12": {"Vzz_1e21_V_per_m2": -15.8, "asymmetry": 0.74, "Vzz_axis": "at 80° to its shortest bond (to Sn)", "isotope": "79Br", "quadrupole_coupling_size_MHz": 118, "highest_NQR_line_MHz": 64.3}}}, "structure": {"cell": {"a": 14.988, "b": 8.659, "c": 13.409, "beta": 90.28}, "sites": [["Pb", "2a", 0, 0, 0], ["Pb", "2a", 0.168, 0, 0.7366], ["Pb", "2a", 0.5006, 0, 0.2349], ["Pb", "4b", 0.4168, 0.2492, 0.4999], ["Sn", "2a", 0.6658, 0, 0.4995], ["Sn", "4b", 0.2495, 0.2492, 0.9999], ["Br", "2a", 0.1683, 0, 0.1272], ["Br", "2a", 0.3302, 0, 0.8738], ["Br", "2a", 0.3369, 0, 0.3687], ["Br", "2a", 0.4998, 0, 0.629], ["Br", "2a", 0.674, 0, 0.1243], ["Br", "2a", 0.8295, 0, 0.8751], ["Br", "2a", 0.8279, 0, 0.374], ["Br", "2a", 0.9906, 0, 0.6327], ["Br", "4b", 0.0833, 0.2567, 0.3709], ["Br", "4b", 0.0869, 0.2459, 0.8711], ["Br", "4b", 0.2525, 0.2637, 0.6278], ["Br", "4b", 0.4103, 0.263, 0.1301]], "relaxed_in": "r²SCAN+rVV10", "starting_structure": "a calculated one from the Alexandria database"}, "ground_state": {"method": "r²SCAN+rVV10", "program": "dft", "energy_above_hull_meV_per_atom": 53, "magnetic_order": "none"}, "notes_on_the_results": {"notes": ["By Löwdin's projections, Br11's p orbital along the axis of Vzz holds 1.92 electrons, and the two across it 1.73 each on average; Br12's p orbital along the axis of Vzz holds 1.92 electrons, and the two across it 1.73 each on average; Br5's p orbital along the axis of Vzz holds 1.92 electrons, and the two across it 1.73 each on average. These counts move charge from anions to cations, so they compare only between sites with like neighbours, and to about 0.03 electron. In our tests an imbalance of under 0.2 electron followed the gradient poorly.", "Where the asymmetry is near 1, Vzz's sign and axis say little."]}, "run_times": {"this_property": ["r²SCAN+rVV10 single point with electric field gradients (24 atoms, 48 k-points): 36 s on 16 vCPUs (Intel Xeon).", "r²SCAN+rVV10 single point (24 atoms, 48 k-points): 55 s on 16 vCPUs (Intel Xeon).", "Together these used 24 vCPU-minutes."]}}